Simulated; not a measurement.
{"material": "amorphous Ge₂₈Se₅₃S₁₉", "family": "infrared chalcogenide glasses", "design": {"base": "Se", "second": "Ge", "second_percent": 28, "third": "S", "third_percent": 19, "fourth": null, "fourth_percent": 0}, "nominal_atomic_percent": {"Ge": 28.0, "S": 19.0, "Se": 53.0}, "method": "One cell of this glass, which learned potentials quenched from the melt and DFT then relaxed. One cell's values scatter about the glass's. The melts were cooled under a load, which was chosen to bring six trial glasses near their measured densities. So fast a quench leaves more disorder than a real glass has, and the composition may really crystallise or unmix. VASP then calculated the cells in r²SCAN+rVV10 at one k-point, without spin. A cell counts as relaxed if no force is over 0.15 eV/Å. A learned potential proposes how the ions follow a strain or a field, and directions in which it slides are pinned. That can leave one cell's modulus a fifth too high. The moduli are Voigt's averages, an upper bound. Neighbours are counted within 0.4 Å of the sum of their covalent radii but not across four-membered rings, and their means are over the atoms. The mean bond length averages each kind of bond's median. The formation energy is from the elements' crystals and molecules, whose runs had their own cutoff and k-meshes, with no correction. The electrons' responses are plain r²SCAN's. The spectrum is of independent electrons on a finer mesh, with the empty bands raised by HSE06's shift. Tauc's line is fitted where α is 100,000 to 400,000 per cm. The index is at 1550 nm, from that spectrum alone. The index leaves out the defects' absorption, below the Tauc gap or under 0.25 eV in r²SCAN. A nearly gapless cell's index can be a fifth from the others'.", "check_against_measurements": {"summary": "Against measurements on chalcogenide films and glasses, this method's mean error, and its root-mean-square error in a change, were: density 3% low and 4% (32 cases, and 1 with no value); Young's modulus 14% low and 20% (32 cases); index 7% high and 11% (18 cases); dielectric constant κ 4% high and 24% (8 cases, and 2 with no value); Tauc gap 22% low and 29% (27 cases). Over amorphous materials of all sorts, they were 1% high and 2% for 50 bond lengths, and 1% high and 13% for 53 coordination numbers. Between like materials the Tauc gap did no better than predicting no change. There were too few cases to judge dielectric constant κ. No formation energy or thermal conductivity was compared.", "properties": {"density": {"bar": "met", "least_change_taken_as_resolved": "10%"}, "Young's modulus": {"bar": "missed, with an error in a change of 20%, against a bar of 13% and 44% for predicting no change", "least_change_taken_as_resolved": "22%"}, "refractive index": {"bar": "missed, with an error in a change of 11%, against a bar of 3.5% and 22% for predicting no change", "least_change_taken_as_resolved": "13%"}, "mean bond length": {"bar": "missed, with an error in a change of 2.7% among films, against a bar of 2% and 22% for predicting no change", "least_change_taken_as_resolved": "4%"}, "mean coordination number": {"bar": "missed, with an error in a change of 13% (15% among films), against a bar of 10% and 69% for predicting no change", "least_change_taken_as_resolved": "17%"}}, "failed": {"Tauc gap, between like materials": "an error in a change of 29%, against a bar of 9% and 24% for predicting no change"}}, "atoms_in_the_cell": {"Ge": 28, "S": 19, "Se": 53}, "density_g_per_cm3": 3.627, "youngs_modulus_gpa": 12.408, "mean_coordination": 2.56, "mean_bond_length_angstrom": 2.332, "formation_energy_ev_per_atom": -0.172, "bulk_modulus_gpa": 9.074, "shear_modulus_gpa": 4.877, "failures": [], "structure_from_the_learned_potential": {"cubic_cell_side_angstrom": 14.651, "positions_angstrom": {"Ge": [[3.969, 14.206, 14.102], [7.235, 10.35, 4.293], [11.026, 11.653, 6.448], [0.182, 0.471, 4.487], [2.799, 2.833, 14.342], [12.917, 5.064, 8.339], [7.244, 10.931, 0.788], [4.358, 8.203, 12.042], [11.604, 0.534, 12.117], [1.166, 5.095, 0.938], [12.772, 12.24, 14.25], [4.726, 10.094, 5.825], [3.822, 10.343, 0.054], [5.436, 0.542, 8.653], [3.848, 7.525, 7.849], [7.686, 7.735, 12.954], [9.755, 13.017, 13.455], [8.47, 2.844, 1.199], [1.107, 6.875, 6.671], [0.986, 12.177, 0.633], [8.527, 13.995, 7.698], [2.712, 1.082, 6.688], [11.394, 3.844, 10.636], [8.642, 4.427, 12.754], [14.067, 6.678, 3.572], [11.777, 13.184, 9.25], [10.314, 1.669, 3.36], [11.206, 4.81, 5.035]], "S": [[2.523, 12.294, 4.368], [1.445, 6.495, 2.646], [1.87, 10.179, 1.049], [10.331, 8.848, 4.461], [5.173, 11.382, 1.465], [8.225, 2.433, 13.67], [12.239, 2.971, 8.769], [4.336, 2.341, 9.356], [11.976, 2.691, 12.489], [14.352, 7.987, 5.358], [9.609, 14.297, 11.646], [3.1, 5.057, 14.47], [5.354, 9.149, 7.743], [4.586, 1.681, 0.175], [8.747, 9.251, 5.628], [6.108, 11.814, 5.532], [9.761, 7.422, 12.149], [11.674, 14.523, 3.296], [6.806, 5.661, 13.094]], "Se": [[13.924, 5.646, 14.242], [2.212, 14.042, 1.259], [0.118, 12.361, 13.052], [9.362, 13.186, 5.635], [11.326, 6.159, 6.984], [0.7, 0.59, 7.852], [13.008, 12.519, 7.352], [4.882, 5.947, 9.295], [7.0, 4.615, 1.8], [13.727, 1.396, 6.365], [7.489, 12.777, 13.936], [13.488, 0.945, 2.562], [8.084, 8.743, 0.46], [13.33, 4.476, 4.003], [1.05, 2.771, 1.341], [2.758, 0.129, 12.034], [6.281, 13.986, 10.483], [13.28, 14.223, 10.764], [11.787, 10.608, 4.498], [1.975, 2.333, 12.183], [3.904, 3.05, 7.306], [10.482, 2.602, 5.549], [12.488, 7.805, 2.165], [10.378, 5.869, 13.603], [4.379, 8.072, 14.403], [3.285, 6.551, 5.752], [3.592, 6.094, 11.22], [3.842, 11.563, 12.653], [7.198, 1.229, 7.212], [10.927, 10.964, 13.492], [9.032, 3.954, 10.46], [13.545, 11.837, 1.757], [8.176, 0.946, 2.604], [7.397, 12.416, 9.106], [5.466, 8.772, 3.982], [8.525, 11.493, 2.673], [2.763, 9.811, 11.409], [13.738, 7.889, 0.185], [7.646, 4.671, 4.025], [1.702, 8.372, 8.428], [2.479, 10.77, 6.051], [0.463, 4.764, 7.51], [10.992, 11.102, 10.105], [11.602, 14.437, 14.461], [6.509, 8.972, 11.335], [2.337, 1.427, 4.386], [10.399, 0.382, 8.69], [12.591, 5.894, 10.557], [0.371, 12.681, 4.49], [9.551, 6.043, 3.814], [3.921, 13.846, 7.454], [9.875, 10.375, 8.147], [10.785, 3.219, 1.625]]}}, "structure_relaxed_by_dft": {"cubic_cell_side_angstrom": 14.622, "positions_angstrom": {"Ge": [[3.989, 14.28, 13.987], [7.332, 10.326, 4.282], [11.05, 11.696, 6.519], [0.172, 0.504, 4.471], [2.379, 2.873, 14.193], [12.982, 4.988, 8.39], [7.316, 10.878, 0.796], [4.458, 8.065, 11.987], [11.664, 0.53, 12.178], [1.012, 5.451, 0.647], [12.816, 12.07, 14.248], [4.715, 10.13, 5.619], [3.958, 10.22, 0.015], [5.333, 0.501, 8.619], [3.816, 7.593, 7.727], [7.759, 7.638, 12.956], [9.79, 12.959, 13.485], [8.445, 2.801, 1.274], [1.057, 6.886, 6.608], [1.066, 11.972, 0.581], [8.504, 13.96, 7.774], [2.697, 1.132, 6.598], [11.481, 3.789, 10.73], [8.68, 4.326, 12.788], [13.903, 6.67, 3.532], [11.817, 13.259, 9.297], [10.29, 1.606, 3.444], [11.167, 4.755, 5.12]], "S": [[2.229, 12.114, 4.004], [1.299, 6.61, 2.553], [1.995, 9.992, 0.996], [10.403, 8.819, 4.748], [5.237, 11.321, 1.464], [8.227, 2.339, 13.715], [12.397, 2.883, 8.905], [4.253, 2.344, 9.278], [11.993, 2.684, 12.633], [14.191, 7.969, 5.348], [9.663, 14.264, 11.686], [2.956, 5.077, 14.224], [5.272, 9.267, 7.613], [4.17, 1.804, 0.262], [8.761, 9.34, 5.785], [6.099, 11.86, 5.349], [9.853, 7.3, 12.192], [11.681, 14.444, 3.336], [6.844, 5.579, 13.111]], "Se": [[14.114, 6.582, 13.811], [2.121, 13.967, 1.058], [0.13, 11.993, 12.969], [9.352, 13.167, 5.692], [11.282, 6.028, 7.122], [0.695, 0.745, 7.819], [13.043, 12.579, 7.392], [4.948, 6.04, 9.14], [7.007, 4.603, 1.85], [13.682, 1.494, 6.312], [7.521, 12.749, 13.949], [13.439, 0.923, 2.543], [8.117, 8.665, 0.481], [13.278, 4.448, 4.037], [0.404, 3.184, 0.927], [3.007, 0.251, 11.789], [6.147, 13.936, 10.481], [13.353, 14.316, 10.766], [11.743, 10.63, 4.526], [1.47, 1.965, 12.202], [3.917, 3.088, 7.214], [10.441, 2.55, 5.636], [12.197, 7.661, 2.157], [10.436, 5.732, 13.642], [4.484, 7.931, 14.359], [3.218, 6.604, 5.627], [3.664, 6.001, 11.076], [3.953, 11.448, 12.605], [7.145, 1.175, 7.208], [10.886, 10.862, 13.623], [9.114, 3.863, 10.497], [13.606, 11.689, 1.782], [8.126, 0.922, 2.699], [7.384, 12.376, 9.157], [5.624, 8.695, 3.922], [8.725, 11.306, 2.641], [2.908, 9.724, 11.331], [13.627, 8.467, 0.49], [7.592, 4.6, 4.104], [1.667, 8.37, 8.382], [2.415, 10.611, 5.688], [0.535, 4.756, 7.508], [11.089, 11.172, 10.169], [11.681, 14.306, 14.482], [6.614, 8.833, 11.282], [2.352, 1.377, 4.267], [10.376, 0.435, 8.725], [12.665, 5.852, 10.605], [0.253, 12.741, 4.784], [9.424, 6.056, 4.075], [3.829, 13.803, 7.354], [9.926, 10.429, 8.229], [10.75, 3.208, 1.751]]}}, "run_times": ["melt and quench on a learned NEP in LAMMPS, and an anneal on PET-MAD-S 1.6, 6 runs (100 atoms): 945 to 1,337 s each on 4 vCPUs (AMD EPYC).", "r²SCAN+rVV10 relaxation in VASP, 6 runs (100 atoms): 369 to 2,023 s each on 16 vCPUs (AMD EPYC, Intel Xeon).", "r²SCAN response to a field in VASP, 4 runs (100 atoms): 1,063 to 2,939 s each on 16 vCPUs (AMD EPYC, Intel Xeon).", "r²SCAN+rVV10 force constants in VASP, 4 runs (100 atoms): 485 to 944 s each on 16 vCPUs (AMD EPYC, Intel Xeon).", "r²SCAN+rVV10 elastic constants in VASP, 6 runs (100 atoms): 754 to 1,722 s each on 16 vCPUs (AMD EPYC, Intel Xeon).", "HSE06 levels in VASP, 4 runs (100 atoms): 149 to 289 s each on 16 vCPUs (AMD EPYC, Intel Xeon).", "r²SCAN optical spectrum in VASP, 4 runs (100 atoms): 413 to 881 s each on 16 vCPUs (AMD EPYC, Intel Xeon)."]}